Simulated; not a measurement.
{"formula": "Ti2TaZn", "space_group": "P4/mmm", "property": "Bader charges", "method": {"name": "r²SCAN, with Bader's analysis of the density", "program": "our DFT code", "known_error": "In our tests on over 100 crystals, our DFT code's and VASP's mean charges of an element differed by 0.01 e in the median, and by about 0.3 e at most, in perchlorates, where our DFT code's match a calculation with all the electrons."}, "notes": ["A Bader charge is not an oxidation state: in a salt it's usually smaller, and in an alloy it also counts how the atoms share the space.", "Our own script averages the atoms' charges, and gives any maximum of the density on a bond between two like atoms of a non-metal or metalloid to those atoms.", "Electrons between the atoms, as in an electride, count as an atom's unless the density has a maximum there.", "The values leave out spin–orbit coupling."], "structure": {"cell": {"a": 4.038, "c": 3.981}, "sites": [["Ti", "2e", 0, 0.5, 0.5], ["Ta", "1a", 0, 0, 0], ["Zn", "1c", 0.5, 0.5, 0]], "relaxed_in": "r²SCAN", "starting_structure": "a calculated one from the Alexandria database"}, "values": {"mean_charges_e": {"Ti": 0.9, "Ta": -0.61, "Zn": -1.18}, "mean_basin_volumes_Å3": {"Ti": 12.1, "Ta": 22.0, "Zn": 18.6}}, "ground_state": {"method": "r²SCAN", "program": "our DFT code", "energy_above_hull_meV_per_atom": 66, "magnetic_order": "none"}, "run_times": {"this_property": ["Our DFT code, r²SCAN single point with Bader charges (4 atoms, 3,240 k-points): 34 s on 4 vCPUs (Intel Xeon)."]}}